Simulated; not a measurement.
{"molecule": "IrCp(NH3)", "what": "The cross section and rate for the ionisation of ammine(cyclopentadienyl)iridium by electrons, with its polarisability, in the gas", "formula": "C5H8IrN", "ligands": {"Cp": "cyclopentadienyl", "NH3": "ammine"}, "about": "Each species is calculated as one molecule in vacuum, in its lowest form found. Molecules are chosen to fill series, and some have never been made.", "series": ["The ions of MCp(NH3), in the gas", "The ions of IrCpL (L neutral), in the gas"], "method": {"structure": "The lowest form found of the neutral, a triplet, from starts that the learned potential OrbMol-v2 proposed. It was relaxed in ωB97X-D3(BJ), in PySCF.", "cross_section": "The binary-encounter-Bethe (BEB) model of Kim and Rudd (Phys. Rev. A 50, 3954), a formula with no fitted constant, on the binding and kinetic energies of Hartree–Fock orbitals from PySCF 2.15.1. Those are in def2-TZVP. The level with the largest share (86%) of the orbital that ωB97X-D3(BJ)'s ion lacks is moved to ωB97M-V's vertical ionisation energy, as is any that lies above that, and the others keep Hartree–Fock's energies, which are often too deep. The rates depend strongly on those levels, so they're rougher than the peak. It's the total over all the ions that a collision gives, but leaves out excitation followed by autoionisation. Orbitals of like energies are listed together. Atoms beyond Ne have that basis uncontracted, and SBKJC core potentials, after Huo and Kim (Chem. Phys. Lett. 319, 576). Ionisation from those cores is left out.", "on_G₀W₀'s_levels": "The same sum, on ωB97X-D3(BJ)'s orbitals in that basis, with their binding energies from PySCF's G₀W₀ (density-fitted, by analytic continuation), and with no level moved. Each estimates a band of the photoelectron spectrum, without spin–orbit coupling, though beyond about 20 eV a real band often breaks up into satellites. Levels that DFT puts deeper than 40 eV only keep DFT's energies, and are marked so. A level's make-up is Löwdin's, in the free atoms' orbitals. Each spin has levels of its own, which only roughly stand for the ion's multiplets.", "dipole_and_polarisability": "ωB97M-V without its VV10 term, in PySCF, with all electrons in x2c-TZVPPall and diffuse functions. The polarisability is the electronic part alone, from the dipole in small static fields."}, "checks_against_measurements": ["On 1 measured peak cross section of a transition metal's compound, BEB on Hartree–Fock's levels is off by 0.30 Å² (2.0%), but that is too few to judge. BEB on G₀W₀'s levels is off by 9.7%.", "The rates, and the cross sections away from the peak, aren't checked.", "On 23 measured first photoelectron bands of transition metals' compounds (mostly closed shells), G₀W₀ is off by a mean of 0.25 eV (2.6%) and at most 0.7 eV, which passes the limit of 5% that was set beforehand. Their deeper levels aren't checked.", "On 16 measured polarisabilities (of hydrides, halides, three metallocenes and OsO4), ωB97M-V is off by a mean of 0.31 Å³ (3.6%), which passes the limit of 6% that was set beforehand, as do its trends. It had no case like this one, so this counts as unchecked."], "vertical_ionisation_energy_eV": {"ωB97M-V": 5.74, "PBE0-D3(BJ)": 5.73, "r²SCAN-D4": 5.75, "B2GP-PLYP-D3(BJ)": 5.69, "CCSD(T)": 5.69}, "Hartree–Fock_orbitals_[binding_eV,kinetic_eV,electrons]": [[6.3, 30.8, 1], [6.4, 38.0, 1, "moved to the ionisation energy"], [8.0, 52.2, 2], [8.8, 49.9, 1], [9.0, 49.3, 1], [9.3, 36.2, 2], [9.5, 55.3, 2], [10.8, 46.3, 1], [11.5, 48.5, 1], [13.7, 31.4, 1], [13.9, 35.6, 5], [14.7, 33.6, 3], [15.0, 34.4, 1], [15.7, 37.8, 2], [18.8, 27.6, 2], [19.2, 35.8, 4], [19.7, 35.5, 4], [25.7, 41.1, 4], [31.4, 38.2, 2], [33.1, 49.5, 2], [63.1, 60.3, 3], [65.5, 59.9, 2], [66.8, 59.6, 1], [111.9, 45.6, 2], [305.3, 435.9, 10], [425.1, 601.9, 2]], "BEB_cross_section_Å²": {"8 eV": 0.824, "10 eV": 2.19, "12 eV": 3.94, "15 eV": 6.47, "20 eV": 10.8, "30 eV": 16.9, "50 eV": 21.6, "70 eV": 22.4, "100 eV": 21.6, "200 eV": 17.0, "500 eV": 9.93, "1000 eV": 6.01}, "its_peak": {"eV": 70, "Å²": 22.4}, "BEB_rate_coefficient_for_Maxwellian_electrons_m³_per_s": {"kT = 2 eV": {"value": 2.6e-15, "with_the_methods'_highest_and_lowest_ionisation_energies": [2.6e-15, 2.7e-15]}, "kT = 3 eV": {"value": 1.2e-14, "with_the_methods'_highest_and_lowest_ionisation_energies": [1.2e-14, 1.2e-14]}, "kT = 5 eV": {"value": 4.9e-14, "with_the_methods'_highest_and_lowest_ionisation_energies": [4.9e-14, 5e-14]}, "kT = 10 eV": {"value": 1.9e-13, "with_the_methods'_highest_and_lowest_ionisation_energies": [1.9e-13, 1.9e-13]}}, "on_G₀W₀'s_levels": {"G₀W₀_levels_[binding_eV,kinetic_eV,electrons,make-up]": [[5.8, 40.2, 2, "46% C 2p, 36% Ir 5d"], [6.5, 52.8, 1, "88% Ir 5d"], [6.6, 52.4, 1, "88% Ir 5d"], [7.0, 52.0, 1, "83% Ir 5d"], [7.2, 53.0, 1, "87% Ir 5d"], [7.4, 53.5, 1, "90% Ir 5d"], [7.6, 53.1, 1, "84% Ir 5d"], [9.0, 36.1, 2, "74% C 2p, 20% Ir 5d"], [9.6, 41.3, 1, "56% C 2p, 34% Ir 5d"], [9.8, 43.7, 1, "52% C 2p, 43% Ir 5d"], [12.6, 36.4, 5, "75% C 2p"], [12.8, 36.7, 1, "55% C 2p, 29% N 2p"], [13.4, 33.8, 4, "68% C 2p, 24% H 1s"], [14.2, 36.7, 2, "47% N 2p, 28% C 2p"], [17.1, 27.3, 2, "51% C 2p, 30% H 1s"], [17.6, 36.7, 4, "33% C 2p, 25% H 1s"], [17.9, 36.6, 4, "45% N 2p, 28% H 1s"], [22.0, 41.9, 4, "55% C 2s, 29% C 2p"], [26.4, 38.8, 2, "62% C 2s, 25% C 2p"], [29.2, 50.4, 2, "60% N 2s, 34% H 1s"], [57.3, 60.6, 5, "99% Ir 5p", "DFT's"], [58.9, 60.2, 1, "98% Ir 5p", "DFT's"], [100.7, 46.7, 2, "98% Ir 5s", "DFT's"], [279.4, 435.5, 10, "99% C 1s", "DFT's"], [393.9, 601.4, 2, "100% N 1s", "DFT's"]], "BEB_cross_section_Å²": {"8 eV": 1.57, "10 eV": 3.78, "12 eV": 6.03, "15 eV": 9.47, "20 eV": 14.7, "30 eV": 21.6, "50 eV": 26.5, "70 eV": 27.1, "100 eV": 25.8, "200 eV": 20.0, "500 eV": 11.6, "1000 eV": 6.96}, "its_peak": {"eV": 65, "Å²": 27.1}, "BEB_rate_coefficient_for_Maxwellian_electrons_m³_per_s": {"kT = 2 eV": 4.3e-15, "kT = 3 eV": 1.8e-14, "kT = 5 eV": 7e-14, "kT = 10 eV": 2.5e-13}, "agreement": "Its first level, at 5.73 eV, is 2% below ωB97M-V's vertical ionisation energy without its spin–orbit shift. Its peak is 21% above that on Hartree–Fock's levels, and its rate at kT = 3 eV is 53% above theirs."}, "in_ωB97M-V": {"dipole_moment_D": 4.53, "mean_polarisability_Å³": 16.1}, "atoms_in_ωB97X-D3(BJ)_Å": "Ir 0.000 0.000 0.000; C 0.972 1.226 1.663; C 1.516 1.689 0.425; C 2.156 0.592 -0.228; C 1.998 -0.571 0.605; C 1.265 -0.173 1.777; H 0.447 1.831 2.401; H 1.460 2.709 0.045; H 2.694 0.634 -1.173; H 2.428 -1.555 0.422; H 1.024 -0.811 2.626; N -1.807 0.620 -0.959; H -2.612 0.131 -0.580; H -1.764 0.422 -1.954; H -1.960 1.616 -0.843", "run_times": ["ωB97X-D3(BJ) relaxations of a neutral species, with its vibrations, and its single points in four functionals and with spin–orbit coupling, and its ions at that structure, its Hartree–Fock orbitals and its dipole in small fields, in PySCF (15 atoms): 1,284 s on 8 vCPUs (AMD EPYC).", "ωB97X-D3(BJ) single points of a neutral and its cation, with the neutral's Hartree–Fock orbitals and G0W0 levels, in PySCF (15 atoms): 121 s on 8 vCPUs (Intel Xeon)."]}